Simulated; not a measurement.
{"formula": "AuPO4", "space_group": "I-4", "property": "refractive index and optical absorption", "method": {"name": "r²SCAN by independent particles, moved to HSE06's gap, without excitons, local fields, phonons or spin–orbit coupling", "program": "dft", "known_error": "In our tests on 54 crystals with direct gaps over 1.2 eV, it missed the refractive index measured below the gap by 3% on average, while Abbe numbers were about a quarter too high, and absorption near the edge was often only half the measured."}, "notes": ["Local fields, which are strong in a molecule or a molecular ion, would lower the index most along its bonds, and can halve the birefringence. If p, d or f levels of Au form a band edge, spin–orbit coupling mixes them, which can brighten a weak or forbidden transition, though not one that parity forbids.", "If this gap lies between the filled and the empty d levels of Au, excitations within that shell can absorb light far below it.", "The onsets share the error of HSE06's gap. In our one test on a compound with trivalent Cu, Ag or Au, the mixed-valent AgO, HSE06's gap was a few tenths of an eV narrower than the measured one, though it often overstates other metals' gaps between d levels.", "Coordinates of k are in the reciprocal axes of the conventional cell.", "The remaining notes are on the crystal's structure and ground state.", "In our tests on compounds of Rh, Ir, Pd, Pt or Au with oxygen or a halogen, the gap in r²SCAN was typically 30 to 50% narrower than HSE06's, which may itself be too wide."], "caution": "Some of these results are doubtful; see the notes after them.", "structure": {"cell": {"a": 5.915, "c": 4.277}, "sites": [["Au", "2a", 0, 0, 0], ["P", "2c", 0, 0.5, 0.25], ["O", "8g", 0.1073, 0.318, 0.0371]], "relaxed_in": "r²SCAN", "starting_structure": "a calculated one from the Open Quantum Materials Database"}, "values": {"refractive_index_at_long_wavelengths": 2.06, "electronic_permittivity": 4.25, "refractive_index_at_589_nm": 2.16, "refractive_index_at_589_nm_by_polarisation": {"across c": 2.3, "along c": 1.83}, "birefringence_at_long_wavelengths": 0.404, "birefringence_at_589_nm": 0.475, "abbe_number": 14, "onset_of_direct_absorption_at_1_per_μm_eV": 3.67, "onset_above_band_gap_eV": 0.36, "onset_of_direct_absorption_at_10_per_μm_eV": 3.68, "direct_absorption_at_589_nm_per_μm": 0, "efficiency_of_an_ideal_solar_cell_0.5_μm_thick_by_direct_absorption_percent": 0.6}, "ground_state": {"method": "r²SCAN", "program": "dft", "energy_above_hull_meV_per_atom": 62, "magnetic_order": "none"}, "notes_on_the_results": {"notes": ["Every transition is moved up by 1.36 eV, which makes the least direct gap 3.67 eV, as in HSE06. The band gap in HSE06 is 3.31 eV, and without phonons nothing is absorbed between the two.", "The transition across r²SCAN's least direct gap, at a point near k = (0.23, 0.05, 0), is weak: its Kane energy 2|p|²/m is 0.16 eV, as a mean over polarisations (0.21 across c and 0.05 along c). No transition at that point up to 3.0 eV higher has a mean Kane energy of 1 eV. But absorption is strong just above that gap, so the transition across the least direct gap doesn't describe the edge.", "Up to 11 eV, the mean ε₂, smoothed by 0.1 eV, has 8 peaks, of which the lowest in energy and the most prominent are 5.2 at 3.9 eV, 4.9 at 4.9 eV, 2.9 at 8.8 eV and 3.5 at 9.6 eV.", "Spin–orbit coupling, which is left out, narrows the least direct gap by 0.12 eV, and may move the onsets by as much.", "In hindsight, the test on AgO probably shows no error of HSE06's.", "The remaining notes are on the crystal's structure and ground state.", "The crystal's relaxation began in space group P1 with 6 atoms in the primitive cell, and ended within 0.03 Å of the higher symmetry of space group I-4.", "The crystal lies 62 meV per atom above another structure of this formula, one from the Materials Project in space group C2/c."]}, "run_times": {"this_property": ["HSE06 single point with band energies (6 atoms, 144 k-points, bands at 2 k-points): 17 s on 16 vCPUs (AMD EPYC).", "r²SCAN single point with independent-particle optics (6 atoms, 245 k-points, 42 bands, k·p interpolation between the k-points): 29 s on 4 vCPUs (AMD EPYC).", "r²SCAN single point with independent-particle optics (6 atoms, 245 k-points, 1 k-point for the optics, 10 empty bands): 14 s on 4 vCPUs (AMD EPYC).", "Together these used 7.4 vCPU-minutes."]}}